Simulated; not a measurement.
{"formula": "SrInMoF6", "space_group": "P-31c", "property": "magnetic ground state among collinear orders", "method": {"name": "r²SCAN+U (U = 2.7 eV on Mo)", "program": "dft", "known_error": "On oxides and halides with a U in our tests, it told rightly whether a magnet has a net moment or is an antiferromagnet in 158 of 184, missed measured ordered moments by 0.3 μB on average, and gave an order to 10 of 11 that really have none. Its competing phases and elements may have used one too. Put on one zero, their energies agreed within 0.13 meV per atom in nine of ten, but about one magnetic run in fifty ended in another state."}, "notes": ["The moments are spins alone, and a site's is that within a sphere whose radius is about 0.4 of its atom's shortest bond. That holds only a third to three quarters of a 4d or 5d ion's spin.", "The gap in r²SCAN+U may be too narrow, but a U on Mo or W can also open a gap in a crystal that is really a metal."], "caution": "Some of these results are doubtful; see the notes after them.", "values": {"magnetic_order": "ferromagnetic", "kind_of_order_is_decided_in_this_method": false, "net_moment_μB_per_formula_unit": 3.0, "magnetisation_T": 0.21, "site_moments_μB": {"Mo": 1.76}, "list_of_orders": [{"order": "parallel spins", "energy_meV_per_magnetic_atom": 0}, {"order": "spins opposed in half of the Mo–Mo pairs at 6.12 Å and none at 6.25 Å", "energy_meV_per_magnetic_atom": 0.1}, {"order": "spins opposed in 2/3 of the Mo–Mo pairs at 6.12 Å and 2/3 at 6.25 Å", "energy_meV_per_magnetic_atom": 0.1}, {"order": "spins opposed in all of the Mo–Mo pairs at 6.12 Å and none at 6.25 Å", "energy_meV_per_magnetic_atom": 0.1}]}, "structure": {"cell": {"a": 6.246, "c": 9.881}, "sites": [["Sr", "2c", "1/3", "2/3", 0.25], ["In", "2b", 0, 0, 0], ["Mo", "2d", "2/3", "1/3", 0.25], ["F", "12i", 0.0427, 0.3918, 0.6403]], "relaxed_in": "r²SCAN+U (U = 2.7 eV on Mo)", "starting_structure": "a calculated one from the Alexandria database"}, "ground_state": {"method": "r²SCAN+U", "program": "dft", "energy_above_hull_meV_per_atom": 120}, "notes_on_the_results": {"notes": ["By their coarse meshes of k-points, the list's energies can be several meV off.", "The lowest orders that were compared lie within 1 meV per magnetic atom of each other, so in this method the crystal would order only below about 10 K, if at all, unless other pairs of spins couple more strongly.", "The lowest calculated mixture of competing phases rests on the fitted energy of Mo, with which that metal's compounds are usually off by 0.1 eV for each of its atoms, and seldom by over 0.3. Alloys and other metal-rich compounds of Mo are left out in r²SCAN+U, and one of them might lower the mixture.", "The magnetic order is undecided, since the lowest states are too close to rank with confidence. One of them has opposed spins and no net moment, and the values are for another.", "This is the lowest state found from seven collinear starts. The list's distances and energies, per Mo, are from rougher runs with fewer k-points, on the structure relaxed from parallel spins. The gap depends on the order: in r²SCAN+U and on the same k-points, another state, with opposed spins and no net moment, has a gap that is 0.20 eV wider. The list leaves out further states, from +0.1 up."]}}